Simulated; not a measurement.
{"formula": "GaAlP2", "space_group": "P-4m2", "property": "point defect", "of": {"defect": "Al on Ga's site"}, "method": {"name": "r²SCAN supercell at one k-point, searched from several starting structures in PBEsol, corrected for its size, and set against HSE06's band edges", "program": "VASP 6.6.1, with our DFT code for the band edges and the permittivity, and pydefect 0.10.1 for the correction", "known_error": "This sort of defect wasn't checked systematically, but donors' levels deeper than 0.1 eV were 0.4 eV from measured ones on average, and anion vacancies' 0.6 eV; formation energies were 0.5 eV off for Schottky and Frenkel pairs, nearly all in halides, and a like calculation of neutral oxygen vacancies was 0.8 eV off."}, "notes": ["Charges from +2 to −2 were calculated, in a supercell of 48 atoms whose images lie 10.2 Å apart. There, at one mean-value k-point, away from Γ, VASP relaxed 13 defect structures with PBEsol, and then, with r²SCAN, the best at each charge that the defect held. A relaxation stops, often at its first step in the second functional, once it is predicted to gain under 4 meV more in the first or 8 meV in the second, and that gain is counted. One that runs out of steps may have up to 50 meV left. The size correction (after Kumagai and Oba) uses a static permittivity of 10.4 to 10.5 by axis.", "An electron that might trap itself beside it wasn't sought. Only the nearest neighbours are listed, so longer bonds may be left out.", "The remaining notes are on the crystal's structure and ground state.", "The gap in r²SCAN is typically 20 to 30% too narrow, by our tests."], "caution": "Some of these results are doubtful; see the notes after them.", "structure": {"cell": {"a": 3.867, "c": 5.464}, "sites": [["Ga", "1a", 0, 0, 0], ["Al", "1c", 0.5, 0.5, 0.5], ["P", "2g", 0, 0.5, 0.2501]], "relaxed_in": "r²SCAN", "starting_structure": "a calculated one from the Materials Project"}, "values": {"host_band_gap_eV": 2.29, "stable_charges": [0], "transition_levels": [], "formation_energy_with_fermi_level_at_valence_band_top_eV": {"0": -0.02}, "formation_energy_with_fermi_level_in_mid_gap_eV": -0.02, "growth_for_these_energies": {"favours_the_defect": "most", "chemical_potentials_from_elements_at_0_K_eV": {"Al": -1.49, "Ga": -1.05}, "in_equilibrium_with": ["solid AlP from the Materials Project"]}}, "ground_state": {"method": "r²SCAN", "program": "our DFT code", "energy_above_hull_meV_per_atom": 4, "magnetic_order": "none"}, "notes_on_the_results": {"notes": ["Aligned by the mean electrostatic potential, HSE06's valence-band top lies 0.29 eV below r²SCAN's, and its conduction-band bottom 0.11 eV above r²SCAN's, whose gap is 1.89 eV with the supercell's settings. Unless it is said below, a deep level stays put while those edges move, so its depth changes by that edge's shift.", "The defect is neutral at every Fermi level, with no level in the gap.", "At a charge of 0, it has 4 P at 2.36 Å, where Ga had 4 P at 2.37 Å.", "These energies put the crystal 4 meV per atom above its competing phases of other formulas, which is within the functional's error, so it is taken as level with them, which narrows the chemical potentials' range or fixes them.", "With the Fermi level at the valence-band top, the formation energy is 1.45 eV at a charge of +2. By these runs that charge is never stable, and in a larger cell the defect may not keep it.", "When neutral it costs about nothing, so it mixes freely with the host.", "Another form of this crystal is 1 meV per atom lower, so this one may be unstable to a distortion that this supercell can't hold."]}, "run_times": {"this_property": ["Our DFT code, r²SCAN single point (4 atoms, 108 k-points): 3 s on 4 vCPUs (AMD EPYC 9R45).", "Our DFT code, HSE06 single point with band energies (4 atoms, 108 k-points, bands at 1 k-point): 12 s on 16 vCPUs (Intel Xeon).", "Our DFT code, r²SCAN single point with band energies (4 atoms, 216 k-points, bands at 4 k-points): 5 s on 4 vCPUs (Intel Xeon 6975P-C).", "Our DFT code, r²SCAN DFPT Γ-point phonons, permittivity and Born charges with their ground state (4 atoms, 245 k-points, 700-point k-mesh for the density and further k-points of its own for the field's response): 22 s on 4 vCPUs (Intel Xeon 6975P-C).", "pydefect, finite-size charge corrections, 13 runs: 1 to 3 s each on 4 vCPUs (AMD EPYC), summing to 32 s.", "Its runs, timed or not, include those on the perfect crystal, and any on an element, but not those behind its hull of competing phases."]}}